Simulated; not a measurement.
{"title": "Co-reactant's ligand exchange, on α-cristobalite SiO₂(101) with 4.9 single silanols per nm²: first Ta(NMe₂)₅ binds at O–H and loses NMe₂ as HNMe₂; and in this step H₂O₂ replaces the grafted group's NMe₂ with OOH, releasing HNMe₂", "sort": "co-reactant's ligand exchange", "process": "Steps of this sort occur in a co-reactant's half-cycle of atomic layer deposition. These molecules and this surface are one of many combinations that were calculated for comparison, and need not be a working process.", "equation": "O–Ta(NMe₂)₄* + H₂O₂ → O–Ta(NMe₂)₃(OOH)* + HNMe₂", "notation": "A star marks what is bound to the surface. The atoms before a grafted atom count the surface's hydrogens that its ligands have taken, and it may be bonded to more. NMe₂ is dimethylamido.", "surface": "α-cristobalite SiO₂(101) with 4.9 single silanols per nm², carrying the product of O–H* + Ta(NMe₂)₅ → O–Ta(NMe₂)₄* + HNMe₂. Its Ta atom is bonded to one O of the face's own", "molecules": ["Ta(NMe₂)₅, pentakis(dimethylamido)tantalum (PDMAT)", "H₂O₂, hydrogen peroxide", "HNMe₂, dimethylamine"], "series": [{"series": "on α-cristobalite SiO₂(101) with 4.9 single silanols per nm²: first TaL₅ binds at O–H and loses L as HL; and in this step H₂O₂ replaces the grafted group's L with OOH, releasing HL", "what_changes": "the ligand L", "here": "NMe₂"}, {"series": "on α-cristobalite SiO₂(101) with 4.9 single silanols per nm²: first Ta(NMe₂)₅ binds at O–H and loses NMe₂ as HNMe₂; and in this step HY replaces the grafted group's NMe₂ with Y, releasing HNMe₂", "what_changes": "the molecule HY", "here": "H₂O₂"}], "method": {"slab": "The slab was cut from the bulk crystal, with two sheets of tetrahedra. Its lowest layers are held at the bulk's places, and their cut bonds are capped with H. Its top was annealed with the learned potential PET-MAD-S 1.6, and r²SCAN+rVV10 then chose among several forms. The cell has r²SCAN+rVV10's own lattice constants. For this record DFT relaxed all but the 40 held atoms of the slab's 148 (TaSi₃₂C₈H₃₉N₄O₆₄), in a periodic cell of 12.86 by 12.86 Å at 99° (1.63 nm²) that is 27.5 Å high. Any DFT that went into making the slab beforehand, as for its lattice constants, was done in our DFT code, another plane-wave PAW code.", "dft": "Plane-wave PAW DFT in VASP 6.6.1, with a cutoff of 500 eV, the Γ point alone, Gaussian smearing of 0.01 eV and a dipole correction. Each gas is one molecule in a box, at the same cutoff. The PAW datasets are VASP's C_GW_new, H_GW, N_GW_new, O_GW_new, Si and Ta_sv_GW, whose projectors are applied in real space on slabs. Structures were converged on r²SCAN+rVV10's own forces, to 0.03 eV/Å unless a doubt says otherwise, by our optimiser, in which a learned potential only chooses the next point. Each energy is then a single point from a fresh start, with its total moment held at a whole number. Where a closed shell on a slab had orbitals that polarise easily, or a narrow gap, a start with opposed moments was tried too, and a triplet if that won, if the gap was narrow or, in r²SCAN+rVV10, if one atom had filled and empty levels close together. A molecule with a small gap was tried at other total moments. Other methods began from r²SCAN+rVV10's moments, and on a slab kept an open shell's total. The lowest state is given, and that search can miss a lower one. The values in HSE06-D3(BJ), rev-vdW-DF2 and RPBE are such single points on r²SCAN+rVV10's structures, and not those methods' own minima or saddles. RPBE has no dispersion term, so can put a state that dispersion binds, as it does a large adsorbed molecule, far too high. Short launches in RPBE start each run, seed its spins, and print the charges of r²SCAN+rVV10's orbitals, which they then hold still. Their energies and forces, of which VASP can warn, aren't used.", "search": "Paths were searched with the potential PET-MAD (PET-MAD-S 1.6, learned from r²SCAN without spin), with D3(BJ) added. From 9 choices of reacting atoms it relaxed 224 poses with the bonds half made, tried to climb from 32 of them to saddles, and drove the bonds from 20 other starts, and found 39 paths, repeats included. The choices were of these sorts: at the grafted Ta, with the molecule's hydrogen going straight to the NMe₂; at the grafted Ta, with the molecule's proton passed on by an OH bonded to one Si. A second learned potential made 184 further searches for saddles and relaxed 200 poses of the adsorbed gas. The path that is given began as the second potential's proposal. 8 of the lowest paths were then tried in DFT. The record gives one that runs downhill from the gas if there is one, and otherwise the lowest, preferring those without side reactions. Each saddle has a negative curvature in DFT, and was followed down on both sides. A lower path, or another reaction altogether, may exist. Any barrier between the gas and the path's start wasn't searched for in DFT.", "clusters": "A value “on a cluster” is the slab's in HSE06-D3(BJ), plus the named method's less HSE06-D3(BJ)'s on C2H15N4O3Ta, which is cut from each structure around the reacting atoms, with H on its 7 cut bonds. A gas is its own cluster. Those runs are PySCF's, all-electron and scalar-relativistic (X2C), with density fitting and no counterpoise correction. The functionals are in x2c-TZVPPall with added diffuse functions, and the VV10 and rVV10 terms are evaluated on densities that were converged without them. Whatever the cluster leaves out, such as most of a molecule's binding by dispersion, stays the hybrid's. As a test of the cut, the change from r²SCAN+rVV10 to HSE06-D3(BJ) in the barrier differs by 0.01 eV between cluster and slab, or 2% of that value. In six other cases, ωB97M-V's values on a cluster lay a mean 0.07 eV (6%) from its values on the whole slab in our DFT code, mostly binding more, and 0.19 eV (25%) for one adsorption.", "zero_point_terms": "They are harmonic, from the vibrations of 18 atoms at and around the reacting bonds, with all the others held. Each is for r²SCAN+rVV10's own states, and needn't suit a method whose value is between others. DFT's are from central differences of 0.03 Å, which soften the turning of an X–H, so that a free H₂'s or HF's reads up to about 200i cm⁻¹. "}, "known_errors": ["This sort of step missed our check against measurements. Against 4 measured apparent activation energies, of silanes with silica's OH and of water with Al–CH₃, with zero-point terms added, r²SCAN+rVV10 was off by 0.27 eV on average (31% of their mean size), and too low in 2. On the same structures the error was 0.26 eV (30%) in HSE06-D3(BJ), 0.28 eV (33%) in rev-vdW-DF2, 0.48 eV (56%) in RPBE. Of 5 differences over 0.3 eV between those cases, r²SCAN+rVV10 had the right sign in 3, and was off by 0.45 eV (55%) on average. One reference was measured in supercritical CO₂, and one is our slope through two measured rates. No barrier of a metal precursor, or on a nitride, was checked. As a rough test of energies, one molecule's ligand exchanges in r²SCAN+rVV10 released this share of a whole cycle's measured heat, which includes the film's condensation: 72% for Al₂O₃. These checks, and any counts of repeated searches, are from calculations in our DFT code, another code. On our DFT code's structures for 81 cases, VASP's barriers and energies differed from that code's by a mean 0.016 eV in r²SCAN+rVV10 (1.4% of their mean size), by 0.009 eV or less in HSE06-D3(BJ) and RPBE (under 1%), and by 0.031 eV in rev-vdW-DF2 (3%). In the 38 quickest of 64 cases that were repeated whole, r²SCAN+rVV10's values differed by a median 0.013 eV (1%). But three of those searches ended with another path or site, and had values up to fourfold, or 1.5 eV, apart.", "In 97 random steps of this kind, searched with one potential, a second search with twice the tries found a path more than 0.1 eV lower, or one with no barrier, in 16, where barriers averaged 0.9 eV. Three slower ones hadn't ended, and neither search can find a mechanism that wasn't among its routes.", "In our DFT code, a finer k-mesh moved barriers and reaction energies by under 0.01 eV on average (under 1%), and by 0.17 eV at most.", "Energies are electronic ones, extrapolated to no smearing, with no zero-point, thermal or entropy terms and no spin–orbit coupling. They hold for this slab and coverage, and the slab's size wasn't varied for this case."], "doubts": ["Some of these results are doubtful; see the notes after them."], "reacting_bonds": {"site_and_mechanism": "at the grafted Ta, with the molecule's hydrogen going straight to the NMe₂", "bonds_to_form": ["H151–N123", "Ta112–O149"], "bonds_to_break": ["O149–H151"], "bonds_free_to_break_or_stay": ["Ta112–N123"]}, "outcome": "One saddle was found on the path. The path's largest rise is from the path's end to the products apart.", "values": [{"quantity": "barrier", "definition": "The energy of the saddle less that of the adsorbed complex. The path itself starts 0.17 eV above the latter, and no barrier between those two was calculated.", "eV": {"r²SCAN+rVV10": 0.3, "HSE06-D3(BJ)": 0.47, "rev-vdW-DF2": 0.34, "RPBE": 0.51, "ωB97M-V on a cluster": 0.43}, "agreement": "The slab's 3 methods with dispersion span 0.17 eV, or 57% of r²SCAN+rVV10's value.", "zero_point_term_to_add_eV": {"r²SCAN+rVV10": -0.09}}, {"quantity": "saddle's energy from the gas", "definition": "The energy of the saddle less that of the reactants apart. It's negative where the saddle lies below the gas's level.", "eV": {"r²SCAN+rVV10": -0.5, "HSE06-D3(BJ)": -0.26, "rev-vdW-DF2": -0.39, "RPBE": 0.3, "ωB97M-V on a cluster": -0.29}, "agreement": "The slab's 3 methods with dispersion agree on the sign, and span 0.24 eV, or 48% of r²SCAN+rVV10's value. RPBE, without dispersion, has the opposite sign to r²SCAN+rVV10.", "zero_point_term_to_add_eV": {"r²SCAN+rVV10": 0.0}}, {"quantity": "reverse barrier", "definition": "The energy of the saddle less that of the path's end.", "eV": {"r²SCAN+rVV10": 1.32, "HSE06-D3(BJ)": 1.31, "rev-vdW-DF2": 1.26, "RPBE": 1.33, "ωB97M-V on a cluster": 1.44}, "agreement": "The slab's 3 methods with dispersion span 0.06 eV, or 5% of r²SCAN+rVV10's value.", "zero_point_term_to_add_eV": {"r²SCAN+rVV10": -0.12}}, {"quantity": "largest rise", "definition": "Each method's own largest rise from one state to a later one, between the reactants and the products, among the states that it calculated. In r²SCAN+rVV10 it's from the path's end to the products apart.", "eV": {"r²SCAN+rVV10": 1.29, "HSE06-D3(BJ)": 1.16, "rev-vdW-DF2": 1.2, "RPBE": 0.51, "ωB97M-V on a cluster": 1.27}, "agreement": "The slab's 3 methods with dispersion span 0.13 eV, or 10% of r²SCAN+rVV10's value.", "zero_point_term_to_add_eV": {"r²SCAN+rVV10": -0.1}}, {"quantity": "adsorption energy", "definition": "The energy of the adsorbed complex less that of the reactants apart. It's negative where the gas binds, before it reacts. Only places near the reacting sites were searched.", "eV": {"r²SCAN+rVV10": -0.8, "HSE06-D3(BJ)": -0.73, "rev-vdW-DF2": -0.73, "RPBE": -0.21, "ωB97M-V on a cluster": -0.72}, "agreement": "The slab's 3 methods with dispersion agree on the sign, and span 0.07 eV, or 9% of r²SCAN+rVV10's value. RPBE, without dispersion, has the same sign as r²SCAN+rVV10.", "zero_point_term_to_add_eV": {"r²SCAN+rVV10": 0.09}}, {"quantity": "reaction energy", "definition": "The energy of the products apart less that of the reactants apart. It's negative where the step releases energy. The surface after was relaxed from this path's end, and may not be in its lowest form.", "eV": {"r²SCAN+rVV10": -0.53, "HSE06-D3(BJ)": -0.4, "rev-vdW-DF2": -0.45, "RPBE": -0.88, "ωB97M-V on a cluster": -0.46}, "agreement": "The slab's 3 methods with dispersion agree on the sign, and span 0.13 eV, or 25% of r²SCAN+rVV10's value. RPBE, without dispersion, has the same sign as r²SCAN+rVV10.", "zero_point_term_to_add_eV": {"r²SCAN+rVV10": 0.02}}, {"quantity": "reaction energy to the lowest product found", "definition": "The same equation's energy, to the lowest product of a separate search over sites and conformers, which a learned potential proposed and DFT relaxed. No path to that product was calculated. This case's series take this value. Its route or site, before it relaxed: at the grafted Ta, with the molecule's proton passed on by an OH bonded to one Si. In it O106 is bonded to H151 and Si82; Ta112 is bonded to N114, N123, N141, O149, O105 and O150; O149 is bonded to O150 and Ta112; H151 is bonded to O106.", "eV": {"r²SCAN+rVV10": -0.93, "HSE06-D3(BJ)": -0.76, "rev-vdW-DF2": -0.84, "RPBE": -1.17}, "agreement": "The slab's 3 methods with dispersion agree on the sign, and span 0.17 eV, or 18% of r²SCAN+rVV10's value. RPBE, without dispersion, has the same sign as r²SCAN+rVV10."}, {"quantity": "reaction energy before anything leaves", "definition": "The energy of the path's end less that of the reactants apart.", "eV": {"r²SCAN+rVV10": -1.82, "HSE06-D3(BJ)": -1.57, "rev-vdW-DF2": -1.65, "RPBE": -1.04, "ωB97M-V on a cluster": -1.73}, "agreement": "The slab's 3 methods with dispersion agree on the sign, and span 0.25 eV, or 14% of r²SCAN+rVV10's value. RPBE, without dispersion, has the same sign as r²SCAN+rVV10.", "zero_point_term_to_add_eV": {"r²SCAN+rVV10": 0.12}}, {"quantity": "desorption energy of what leaves", "definition": "The energy of the products apart less that of the path's end. It includes the surface's relaxation afterwards, and no barrier to it was searched for.", "eV": {"r²SCAN+rVV10": 1.29, "HSE06-D3(BJ)": 1.16, "rev-vdW-DF2": 1.2, "RPBE": 0.16, "ωB97M-V on a cluster": 1.27}, "agreement": "The slab's 3 methods with dispersion agree on the sign, and span 0.13 eV, or 10% of r²SCAN+rVV10's value. RPBE, without dispersion, has the same sign as r²SCAN+rVV10.", "zero_point_term_to_add_eV": {"r²SCAN+rVV10": -0.1}}], "rate_constants": {"about": "log₁₀ of rates in s⁻¹ over one saddle at one site, by harmonic transition-state theory. Each takes its method's energies, and r²SCAN+rVV10's quantum vibrations of the atoms that the zero-point terms cover, with those under 50 cm⁻¹ raised to that. The spread is that of the methods with dispersion. It isn't the whole error, since tunnelling, other paths, anharmonic motion and the other atoms' entropy are left out. None is given where a barrier is too low for the theory, or from a molecule that the method binds by under 3kT. They haven't been checked against measurements, and aren't rates of growth or etching.", "tables": [{"of": "From the gas over the saddle. It's for a free site and an ideal gas at 1 Torr, and holds while adsorbed molecules mostly desorb again. None is given where they would mostly fill the site.", "rates": [{"celsius": 100, "log10_per_second": {"r²SCAN+rVV10": null, "HSE06-D3(BJ)": 4.6, "rev-vdW-DF2": null, "RPBE": -3.0, "ωB97M-V on a cluster": 5.0}}, {"celsius": 200, "log10_per_second": {"r²SCAN+rVV10": null, "HSE06-D3(BJ)": 3.9, "rev-vdW-DF2": null, "RPBE": -2.1, "ωB97M-V on a cluster": 4.2}}, {"celsius": 300, "log10_per_second": {"r²SCAN+rVV10": null, "HSE06-D3(BJ)": 3.4, "rev-vdW-DF2": 4.6, "RPBE": -1.5, "ωB97M-V on a cluster": 3.7}}, {"celsius": 400, "log10_per_second": {"r²SCAN+rVV10": null, "HSE06-D3(BJ)": 3.1, "rev-vdW-DF2": 4.1, "RPBE": -1.0, "ωB97M-V on a cluster": 3.4}}]}, {"of": "From the adsorbed complex over the saddle. The molecule can desorb instead, so this doesn't rank gases by how readily they react. Another stretch of the step rises by more than this barrier, so the whole step can be slower.", "rates": [{"celsius": 100, "log10_per_second": {"r²SCAN+rVV10": 9.7, "HSE06-D3(BJ)": 7.4, "rev-vdW-DF2": 9.1, "RPBE": 6.8, "ωB97M-V on a cluster": 7.9}, "spread_in_decades": 2.3}, {"celsius": 200, "log10_per_second": {"r²SCAN+rVV10": 10.3, "HSE06-D3(BJ)": 8.5, "rev-vdW-DF2": 9.9, "RPBE": null, "ωB97M-V on a cluster": 8.9}, "spread_in_decades": 1.8}, {"celsius": 300, "log10_per_second": {"r²SCAN+rVV10": 10.7, "HSE06-D3(BJ)": 9.3, "rev-vdW-DF2": 10.4, "RPBE": null, "ωB97M-V on a cluster": 9.6}, "spread_in_decades": 1.4}, {"celsius": 400, "log10_per_second": {"r²SCAN+rVV10": 11.0, "HSE06-D3(BJ)": 9.8, "rev-vdW-DF2": 10.7, "RPBE": null, "ωB97M-V on a cluster": 10.0}, "spread_in_decades": 1.2}]}, {"of": "Backwards from the path's end over the saddle. The molecule can desorb instead, so this doesn't rank gases by how readily they react.", "rates": [{"celsius": 100, "log10_per_second": {"r²SCAN+rVV10": -3.5, "HSE06-D3(BJ)": -3.3, "rev-vdW-DF2": -2.7, "RPBE": null, "ωB97M-V on a cluster": -5.1}, "spread_in_decades": 2.4}, {"celsius": 200, "log10_per_second": {"r²SCAN+rVV10": 0.0, "HSE06-D3(BJ)": 0.1, "rev-vdW-DF2": 0.6, "RPBE": null, "ωB97M-V on a cluster": -1.3}, "spread_in_decades": 1.9}, {"celsius": 300, "log10_per_second": {"r²SCAN+rVV10": 2.3, "HSE06-D3(BJ)": 2.4, "rev-vdW-DF2": 2.8, "RPBE": null, "ωB97M-V on a cluster": 1.2}, "spread_in_decades": 1.6}, {"celsius": 400, "log10_per_second": {"r²SCAN+rVV10": 3.9, "HSE06-D3(BJ)": 4.0, "rev-vdW-DF2": 4.3, "RPBE": null, "ωB97M-V on a cluster": 3.0}, "spread_in_decades": 1.3}]}]}, "notes": ["HSE06-D3(BJ)'s exact exchange is on VASP's coarser grid (PRECFOCK = Fast). "], "states": {"about": "All of these are r²SCAN+rVV10's, unless a key names another method. An atom's number is its place in the cell, and a bonded neighbour is any atom within about 1.3 times the sum of the covalent radii, which at a saddle can be a mere contact. Energies count from the surface before the step, with any arriving gas far away. An imaginary wavenumber is from DFT's curvature along a direction that the optimiser's model gave, so its size is roughly a lower limit. Stiff vibrations are the harmonic ones above 1300 cm⁻¹, of the atoms around the reacting bonds alone. A slab's gap and edges are those of the whole thin slab at its k-points, surface states and underside included, so they aren't the material's own. Where a molecule has no bound empty level, its LUMO is a state of its box. The dipole is the whole cell's, and is positive where its positive end is on top. Bader's charges are from VASP's smooth valence density, in basins that critic2 found, and in tests lay up to 0.23 e from those of our DFT code (about 6% of Si's, and 10% of H's). ", "in_order": [{"state": "the surface before the step", "is": "a minimum", "lengths_Å": {"Ta112–N123": 1.98}, "bonded_neighbours_Å": {"Ta112": "N132 1.95, N123 1.98, N141 2.03, N114 2.07, O105 2.02", "N123": "C124 1.46, C122 1.46, Ta112 1.98"}, "bader_charges_e": {"Ta112": 2.62, "N123": -1.27}, "gap_eV": {"r²SCAN+rVV10": 3.81, "HSE06-D3(BJ)": 4.72}, "band_edges_from_the_vacuum_eV": {"r²SCAN+rVV10": {"highest_filled": -5.08, "lowest_empty": -1.26}, "HSE06-D3(BJ)": {"highest_filled": -5.68, "lowest_empty": -0.96}}, "dipole_e_Å": 0.61}, {"state": "the arriving gas", "is": "a molecule of H₂O₂", "lengths_Å": {"O149–H151": 0.97}, "stiff_vibrations_per_cm": [1327, 1430, 3727, 3729], "bonded_neighbours_Å": {"O149": "H151 0.97, O150 1.45", "H151": "O149 0.97"}, "bader_charges_e": {"O149": -0.61, "H151": 0.61}, "homo_lumo_gap_eV": {"r²SCAN+rVV10": 5.93, "HSE06-D3(BJ)": 7.35}}, {"state": "the adsorbed complex", "is": "a minimum off the path, the lowest that was found with the gas whole, which may lie at another site", "energy_eV": -0.8, "lengths_Å": {"O149–H151": 0.98, "O150–H110": 1.75, "H151–O97": 1.82}, "bonded_neighbours_Å": {"O97": "H101 0.97, Si73 1.64", "H110": "O107 0.98", "O149": "H151 0.98, O150 1.45", "O150": "H152 0.98, O149 1.45", "H151": "O149 0.98"}, "bader_charges_e": {"O97": -1.5, "H110": 0.7, "O149": -0.64, "O150": -0.69, "H151": 0.65, "sum over the atoms from the gas": -0.02}, "gap_eV": {"r²SCAN+rVV10": 3.79, "HSE06-D3(BJ)": 4.7}, "dipole_e_Å": 0.46}, {"state": "the path's start", "is": "a minimum", "energy_eV": -0.63, "lengths_Å": {"H151–N123": 2.3, "Ta112–O149": 2.44, "O149–H151": 0.97, "Ta112–N123": 2.04}}, {"state": "the saddle", "is": "a saddle", "energy_eV": -0.5, "lengths_Å": {"H151–N123": 1.65, "Ta112–O149": 2.48, "O149–H151": 1.03, "Ta112–N123": 2.13}, "angles_deg": {"O149–H151–N123": 132, "Ta112–N123–H151": 82, "H151–O149–Ta112": 80, "N123–Ta112–O149": 64}, "bonded_neighbours_Å": {"Ta112": "N132 1.95, N141 2.02, N114 2.07, N123 2.13, O105 2.00, O149 2.48", "N123": "C124 1.46, C122 1.46, Ta112 2.13", "O149": "H151 1.03, O150 1.46, Ta112 2.48", "H151": "O149 1.03"}, "bader_charges_e": {"Ta112": 2.68, "N123": -1.27, "O149": -0.74, "H151": 0.65}, "gap_eV": {"r²SCAN+rVV10": 3.15, "HSE06-D3(BJ)": 4.1}, "dipole_e_Å": 0.54}, {"state": "the path's end", "is": "a minimum", "energy_eV": -1.82, "lengths_Å": {"H151–N123": 1.02, "Ta112–O149": 2.06, "O149–H151": 2.48, "Ta112–N123": 2.41}, "bonded_neighbours_Å": {"Ta112": "O105 1.98, O149 2.06, N141 2.01, N132 2.02, N114 2.03, N123 2.41", "N123": "H151 1.02, C122 1.48, C124 1.48, Ta112 2.41", "O149": "O150 1.46, Ta112 2.06", "H151": "N123 1.02"}, "bader_charges_e": {"Ta112": 2.73, "N123": -1.19, "O149": -0.66, "H151": 0.47}, "gap_eV": {"r²SCAN+rVV10": 3.4, "HSE06-D3(BJ)": 4.38}, "dipole_e_Å": 0.68}, {"state": "the surface after the step", "is": "a minimum", "lengths_Å": {"Ta112–O149": 2.03}, "stiff_vibrations_per_cm": [1410, 3599], "bonded_neighbours_Å": {"Ta112": "O105 1.95, O149 2.03, N114 1.98, N141 1.98, N132 2.01", "O149": "O150 1.47, Ta112 2.03"}, "bader_charges_e": {"Ta112": 2.68, "O149": -0.64}, "gap_eV": {"r²SCAN+rVV10": 3.44, "HSE06-D3(BJ)": 4.42}, "band_edges_from_the_vacuum_eV": {"r²SCAN+rVV10": {"highest_filled": -5.28, "lowest_empty": -1.84}, "HSE06-D3(BJ)": {"highest_filled": -5.91, "lowest_empty": -1.49}}, "dipole_e_Å": 0.76}, {"state": "the leaving gas", "is": "a molecule of C₂H₇N", "lengths_Å": {"H151–N123": 1.01}, "bonded_neighbours_Å": {"N123": "H151 1.01, C122 1.45, C124 1.45", "H151": "N123 1.01"}, "bader_charges_e": {"N123": -1.14, "H151": 0.39}, "homo_lumo_gap_eV": {"r²SCAN+rVV10": 5.13, "HSE06-D3(BJ)": 5.61}}]}, "structures": {"about": "Positions in Å of the reacting groups and the atoms that hold them, with the vacuum along +z. The slab is periodic in its plane, so two bonded atoms may be printed a cell apart. The minima and saddles are r²SCAN+rVV10's."}, "notes_on_the_results": {"doubts": ["Another proposed path, which might be lower, came to nothing in DFT. Its hardest step came after the ligand was freed."]}, "run_times": ["search for the lowest product with the learned potential PET-MAD and D3(BJ), 2 runs (152 to 158 atoms): 871 to 1,082 s each on 16 vCPUs (AMD EPYC).", "first guesses at the step's saddles with the learned potential PET-MAD and D3(BJ), 2 runs (152 to 158 atoms): 570 to 1,075 s each on 16 vCPUs (AMD EPYC, Intel Xeon).", "relaxations with a learned potential, and not DFT, 3 runs (142 to 152 atoms): 40 to 50 s each on one shared H100.", "checks of the proposed structures with the learned potential PET-MAD and D3(BJ), 3 runs (152 to 158 atoms): 87 to 652 s each on 8 vCPUs (AMD EPYC, Intel Xeon).", "search for the step's paths with the learned potential PET-MAD and D3(BJ) (152 atoms): 9,862 s on 16 vCPUs (AMD EPYC).", "searches for saddles and their ends with a learned potential, and not DFT, 3 runs (152 atoms): 37 to 412 s each on one shared H100.", "single points of a molecule or a capped cluster in HSE06-D3(BJ), ωB97M-V, r²SCAN+rVV10, in a triple-zeta basis, in PySCF, 7 runs (4 to 25 atoms): 15 to 375 s each on 8 vCPUs (AMD EPYC, Intel Xeon)."]}